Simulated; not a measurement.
{"property": "adsorption energy", "adsorbate": "BuSH", "adsorbate_name": "butanethiol", "adsorbate_formula": "C4H10S", "surface": "bare C54-TiSi₂(001)", "series": ["Adsorption of H2S and the thiols, RSH, on bare C54-TiSi₂(001), changing the group R", "Adsorption of BuSH on bare silicides and aluminides, changing the compound"], "definition": "The energy of the slab with one adsorbate, less those of the relaxed clean slab and the free adsorbate, so that a negative one means binding. It has no zero-point, thermal or spin–orbit term.", "method": "Plane-wave PAW DFT, with a dipole correction and Gaussian smearing of 0.2 eV, extrapolated to none. r²SCAN+rVV10 relaxed the slabs at a cutoff of 570 eV with a shifted 2×2 mesh, and their energies are single points with a Γ-centred 3×3 mesh. rev-vdW-DF2, vdW-DF2 and optB88-vdW each relaxed the lowest structure and its references again, with no search of its own (so a looser form may be lower in it) and with the slab scaled to its own lattice, at 510 eV (570 for vdW-DF2 and optB88-vdW). The free adsorbate is in a box, at Γ with 0.01 eV of smearing, relaxed from a conformer that the learned potential OrbMol chose. The DFT code's cutoffs are the middle of a smooth edge, and its single points have its search for lower electronic states. The slab's runs have no spin.", "slab": "The slab was cut from the bulk crystal, with 4 atomic layers. The lowest 2 are held at the bulk's places. Its cell has 32 Ti and 64 Si, and one adsorbate on one side, which is 0.64 per nm².", "search": "The learned potential PET-MAD with D3 and another learned potential proposed poses from 240 starts and 48 further moves. DFT took a few steps in 10 trials, and went on to relax 4. The search was for the whole molecule, and didn't look for its reactions, whose products may lie much lower. Starts were put in contact, so a barrier may lie between the gas and a structure here.", "known_errors": "This sort of face wasn't checked against measurements. On others r²SCAN+rVV10 mostly bound small adsorbates too strongly, with mean errors of 23% for atoms, radicals and CO on bare metals, 31% for other molecules there and 41% on bare conducting compounds. Against the RPA on its own structures, on Cu, Ru, Mo and TiN, r²SCAN+rVV10 bound molecules more strongly by 0.42 eV on average (44%, in 38 cases), and atoms and radicals by 0.45 eV (12%, in 17). rev-vdW-DF2 did so by 21% and 13%. In 70 random cases, two searches that were at least as thorough as this one differed by over 0.05 eV in five (by up to 1.2 eV, or about 50%), and in a sixth only one of them found a minimum with the molecule whole. So a lower structure is missed in a few per cent or more. In 25 cases, 1.3 to 2 times the area moved the energy by 0.02 eV on average (1%), and 0.19 at most. On ten metallic faces two more held layers moved CO's and O's energies by 0.06 eV on average (2%), and by 0.13 at most.", "notes": ["This four-layer slab takes a slight (2×1) distortion, which is calculated and not a measured one.", "The energies here count from a higher, metastable form."], "adsorption_energy_eV": {"r²SCAN+rVV10": -1.44, "rev-vdW-DF2": -1.39, "vdW-DF2": null, "optB88-vdW": -1.48}, "why_null": {"vdW-DF2": "The slab doesn't keep its form in that functional, where atoms of the clean one moved by up to 1.0 Å."}, "agreement": "The 3 functionals agree on the sign. They span 0.09 eV, or 6% of r²SCAN+rVV10's value.", "log10_of_the_desorption_rate_per_s": {"about": "Only an estimate, which takes the binding energy for the barrier. Its prefactor of 1e16 per second is assumed, and could be off by two or three powers of ten. Each 0.1 eV of error in the energy is about another, and r²SCAN+rVV10 mostly binds too strongly, so the true rate is probably higher, and may lie outside the range. A reaction may come first.", "150 °C": {"r²SCAN+rVV10": -1, "range_over_the_functionals": [-2, -1]}, "300 °C": {"r²SCAN+rVV10": 3, "range_over_the_functionals": [3, 4]}}, "in_r²SCAN+rVV10": {"geometry": {"about": "A bond here is a distance within 0.4 Å of the sum of two covalent radii, or 0.3 Å with H.", "binding": "Its S is bonded to 1 Ti of the surface.", "bonds_to_the_surface": {"adsorbate S (which had bonds to 1 C and 1 H) to surface Ti": {"ang": [2.57], "bond_index_ICOBI": [0.4]}}, "height_of_its_lowest_S_over_the_outermost_Si_and_Ti_ang": 2.62, "its_most_changed_bonds_free_and_adsorbed_ang": {"S–C": [[1.82, 1.839]], "C–H": [[1.092, 1.106], [1.092, 1.097], [1.091, 1.089], [1.095, 1.093]]}, "angles_free_and_adsorbed_deg": {"at its bonded S": [[96.6], [97.0]]}, "largest_move_in_the_slab_but_for_H_ang": {"Si": 0.1}, "shortest_distance_to_its_periodic_images_ang": 7.52}, "parts_of_the_energy_eV": {"straining_the_slab": 0.06, "straining_the_adsorbate": 0.1, "joining_the_two_in_those_shapes": -1.6}, "rVV10's_term_within_the_whole_eV": -0.45, "bader_charges_e": {"net_on_the_adsorbate's_atoms": -0.08, "at_its_closest_bonds_before_and_after": {"adsorbate S (which had bonds to 1 C and 1 H)": [0.0, -0.1], "surface Ti": [1.23, 1.3]}}, "dipole_of_the_free_adsorbate_debye": 1.87, "work_function_clean_and_covered_eV": [3.84, 3.21], "d_band_centre_of_the_clean_site_from_the_fermi_level_eV": {"Ti": 0.96}, "other_relaxed_structures": [{"binding": "Its S is bonded to 1 Ti of the surface.", "closest_bonds": ["adsorbate S (which had bonds to 1 C and 1 H) to surface Ti, 2.58 Å"], "energy_from_the_same_zero_eV": -1.4}, {"binding": "Its S is bonded to 1 Ti of the surface.", "closest_bonds": ["adsorbate S (which had bonds to 1 C and 1 H) to surface Ti, 2.60 Å"], "energy_from_the_same_zero_eV": -1.37}], "structure": {"about": "In Å, from the slab's nearest atom, with z along the outward normal.", "cell_ang": [[12.547, 0.0, 0.0], [-1.763, 12.492, 0.0], [0.0, 0.0, 27.0]], "adsorbate": ["C 0.01 0.03 2.91", "C -0.65 -0.79 4.03", "C -1.88 -1.57 3.57", "C -3.10 -0.69 3.41", "S -4.53 -1.50 2.59", "H 0.43 -0.67 2.17", "H -0.70 0.72 2.44", "H 0.84 0.62 3.28", "H -0.92 -0.13 4.85", "H 0.09 -1.49 4.42", "H -1.66 -2.07 2.62", "H -2.10 -2.37 4.29", "H -2.89 0.18 2.78", "H -3.45 -0.33 4.38", "H -4.26 -2.76 3.01"], "nearest_atoms_of_the_slab": ["Ti 0.00 0.00 0.00", "Ti -4.34 -1.63 0.03", "Si -1.67 -2.36 -0.09", "Si 0.85 -2.46 -0.05", "Si -2.67 0.73 -0.08", "Si -0.85 2.71 0.04", "Si 2.77 -0.44 0.01", "Si -3.49 -4.36 0.05", "Si -5.20 0.82 -0.05", "Si 1.92 1.94 0.02", "Si -6.23 -3.58 0.01", "Si -7.15 -1.17 -0.02"]}}, "as_the_other_functionals_relaxed_it": {"rev-vdW-DF2": {"lattice_longer_by_percent": 0.6, "bond_from_its_S_to_Ti_ang": 2.56}, "optB88-vdW": {"lattice_longer_by_percent": 1.0, "bond_from_its_S_to_Ti_ang": 2.58}}, "orbital_levels_from_the_vacuum_eV": {"about": "An empty level within 1.2 eV of the vacuum is left out.", "r²SCAN+rVV10": {"free_adsorbate": {"highest_filled": -5.72}}}, "runs_below": "They are those on the slab with its adsorbate, and any that ran out of memory. The references' had like inputs, and are left out with their warnings. The first steps were stopped after six on purpose, which the DFT code can call a failure.", "run_times": ["relaxations with a learned potential, and not DFT (111 atoms): 42 s on one shared H100.", "search for poses with the learned potential PET-MAD-S 1.6.0 and D3 (111 atoms): 1,017 s on 16 vCPUs (Intel Xeon).", "r²SCAN+rVV10 first steps from several poses in the DFT code, 3 runs (111 atoms): 995 to 2,227 s each on 8 vCPUs (AMD EPYC, Intel Xeon).", "r²SCAN+rVV10 relaxation, 3 runs (111 atoms): 221 to 941 s each on 8 vCPUs (AMD EPYC, Intel Xeon).", "r²SCAN+rVV10 single point, 4 runs (111 atoms): 297 to 1,012 s each on 16 vCPUs (AMD EPYC, Intel Xeon).", "rev-vdW-DF2 relaxation (111 atoms): 443 s on 8 vCPUs (Intel Xeon).", "rev-vdW-DF2 single point (111 atoms): 53 s on 16 vCPUs (AMD EPYC).", "vdW-DF2 relaxation (111 atoms): 1,358 s on 8 vCPUs (Intel Xeon).", "vdW-DF2 single point (111 atoms): 155 s on 16 vCPUs (AMD EPYC).", "optB88-vdW relaxation (111 atoms): 1,492 s on 8 vCPUs (Intel Xeon).", "optB88-vdW single point (111 atoms): 145 s on 16 vCPUs (Intel Xeon)."]}